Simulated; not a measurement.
{"formula": "La2Rh4AlGe3", "space_group": "P-4m2", "property": "plasma frequency and Fermi velocity", "method": {"name": "r²SCAN", "program": "The DFT code and BoltzTraP2 26.3.1", "known_error": "In our tests on 28 metals, its plasma frequencies missed the measured ones by 13% in the median and were mostly too high, most of all in the magnets Fe and FeSn, at 1.7 and 2.6 times the measured."}, "notes": ["BoltzTraP2 interpolated the bands from 276 irreducible k-points. The sums over the Fermi surface are at 300 K, without spin–orbit coupling. The plasma frequency is Drude's, unscreened. All electrons are taken to have one mean free path λ, which isn't calculated. Correlations that make electrons heavier are left out."], "values": {"plasma_frequency_eV": 3.75, "rms_fermi_velocity_1e5_m_per_s": 3.65, "resistivity_times_mean_free_path_1e-16_ohm_m2": 14.1, "lowest_plasma_frequency_eV": 2.43, "highest_plasma_frequency_eV": 4.26, "resistivity_times_mean_free_path_along_best_axis_1e-16_ohm_m2": 11.1, "resistivity_times_mean_free_path_along_worst_axis_1e-16_ohm_m2": 30.8}, "structure": {"cell": {"a": 4.244, "c": 10.314}, "sites": [["La", "2g", 0, 0.5, 0.2517], ["Rh", "1a", 0, 0, 0], ["Rh", "1b", 0.5, 0.5, 0], ["Rh", "2g", 0, 0.5, 0.631], ["Al", "1c", 0.5, 0.5, 0.5], ["Ge", "1d", 0, 0, 0.5], ["Ge", "2g", 0, 0.5, 0.8733]], "relaxed_in": "r²SCAN", "starting_structure": "a calculated one from the Alexandria database"}, "ground_state": {"method": "r²SCAN", "program": "dft", "energy_above_hull_meV_per_atom": 60, "magnetic_order": "none"}, "notes_on_the_results": {"notes": ["The plasma frequency is 4.26 eV in the ab plane and 2.43 along c, with a root mean square of 3.75. On their own k-mesh, these sums have 0.75 states per eV and atom at the Fermi level.", "The resistivity times λ is 11.1 × 10⁻¹⁶ Ω m² in the ab plane and 30.8 along c, with a harmonic mean of 14.1."]}, "run_times": {"this_property": ["r²SCAN single point with band energies (10 atoms, 256 k-points, bands at 50 k-points): 26 s on 4 vCPUs (AMD EPYC).", "r²SCAN single point with band energies, 4 runs (10 atoms, 256 k-points): from 16 s (bands at 126 k-points) to 30 s (bands at 320 k-points) on 16 vCPUs (AMD EPYC), summing to 89 s.", "BoltzTraP2, band interpolation and Boltzmann transport, 3 runs (10 atoms, 7 bands): from 7 s (50 irreducible k-points) to 9 s (276 irreducible k-points) on 4 vCPUs (AMD EPYC), summing to 24 s.", "Together these used 27 vCPU-minutes."]}}